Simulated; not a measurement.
{"formula": "Co(NH3)3(CN)3", "space_group": "R-3", "property": "orbital make-up of the electronic states", "method": {"name": "r²SCAN+rVV10, with Löwdin's projections of the states", "program": "our DFT code", "known_error": "In our tests on 61 crystals, our DFT code and VASP agreed within 0.05 eV on a centre and 1 point on a share nine times in ten, but another choice of orbitals often changes a share by 10 to 60% of itself, and typically moves a centre by 0.1 eV, or by 0.3 for an early metal's d and 0.7 for a metal's p."}, "notes": ["Our DFT code projects the states on free atoms' orbitals, made orthogonal by Löwdin's method, and our own script averages over energy, so counts and shares are approximate.", "A shell's centre is the mean energy of the middle 80% of its filled states, over all its element's atoms, and its marks are the means around their 10% and 90% points. Its count includes its share of the bonds, so a formally empty shell has one too.", "What a shell has below the lowest energy that is counted, as in the 2s bands of N, O and F, is left out, so its count can be short.", "Energies are from the valence-band top, and states are counted down to −12 eV. A shell may have gaps between its marks, so its centre is a mean and needn't be a level. Weight in a distant band can pull a mark far out, and the centre too.", "The shares of the highest filled and the lowest empty state are means over any states that are degenerate with them. Those within 0.3 eV can differ, since a flatter band nearby can outweigh that state.", "The rest of the states lies in shells that aren't named, such as most elements' outer s, or in no orbital, as between the atoms. Most metals' empty p shells aren't projected on, so their neighbours' counts and shares take in part of that weight.", "The remaining notes are on the crystal's structure and ground state.", "In a crystal of molecules, the gap in r²SCAN+rVV10 was typically 35 to 45% narrower than by G₀W₀ in our tests.", "r²SCAN puts the magnetic metals Cr, Fe and Co too low in energy beside many of their compounds, so this crystal's energy above the hull may be too high."], "values": {"filled_shells": {"Co 3d": {"electrons_per_atom": 7.5, "centre_eV": -1.28, "lower_mark_eV": -4.7, "upper_mark_eV": 0.0}, "C 2p": {"electrons_per_atom": 2.5, "centre_eV": -3.19, "lower_mark_eV": -6.3, "upper_mark_eV": -1.6}, "N 2p": {"electrons_per_atom": 4.0, "centre_eV": -3.95, "lower_mark_eV": -7.1, "upper_mark_eV": -1.5}, "H 1s": {"electrons_per_atom": 0.4, "centre_eV": -6.51, "lower_mark_eV": -7.5, "upper_mark_eV": -4.5}}, "shares_within_0.3_eV_of_the_valence_band_top_percent": {"Co 3d": 93, "N 2p": 3, "H 1s": 3, "C 2p": 1, "the rest": 1}, "shares_within_0.3_eV_of_the_conduction_band_bottom_percent": {"Co 3d": 61, "N 2p": 27, "H 1s": 1, "the rest": 10}, "shares_of_the_highest_filled_state_percent": {"Co 3d": 92, "N 2p": 4, "H 1s": 2, "C 2p": 1, "the rest": 1}, "shares_of_the_lowest_empty_state_percent": {"Co 3d": 61, "N 2p": 26, "H 1s": 2, "the rest": 12}}, "structure": {"cell": {"a": 10.746, "c": 10.573}, "sites": [["Co", "3a", 0, 0, 0], ["Co", "3b", 0, 0, 0.5], ["C", "18f", 0.0144, 0.1495, 0.1006], ["N", "18f", 0.0249, 0.1595, 0.6081], ["N", "18f", 0.0249, 0.2424, 0.1646], ["H", "18f", 0.0111, 0.7779, 0.4337], ["H", "18f", 0.0307, 0.8755, 0.3091], ["H", "18f", 0.0983, 0.871, 0.6331]], "relaxed_in": "r²SCAN+rVV10", "starting_structure": "a measured one from the Crystallography Open Database"}, "ground_state": {"method": "r²SCAN+rVV10", "program": "our DFT code", "energy_above_hull_meV_per_atom": 64, "magnetic_order": "none"}, "run_times": {"this_property": ["Our DFT code, r²SCAN+rVV10 single point with density of states (38 atoms, 4×4×4 k-mesh, 8×8×8 k-mesh for the density of states): 48 s on 16 vCPUs (Intel Xeon)."]}}